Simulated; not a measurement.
{"formula": "LaNiSi", "space_group": "I4_1md", "property": "Raman spectrum", "method": {"name": "harmonic modes at Γ, from force constants by perturbation theory in r²SCAN", "program": "The DFT code, with our own scripts for the modes and their symmetries", "known_error": "In our tests on 8 metals, half of 23 measured Raman lines were met within 2.1%, but three were 13 to 15% off."}, "notes": ["Only a few kinds of bond are examined in naming a mode's motion, so it may also stretch others.", "The lines' areas aren't calculated.", "The k-points can move a metal's low modes far: in our tests a denser mesh raised one by half in one metal, and made a large imaginary one real in another.", "The remaining notes are on the crystal's structure and ground state.", "A real form can lie above another if it is made at high pressure or temperature. DFT can also misrank two forms, as r²SCAN puts rutile above anatase, and hcp Co above bcc."], "caution": "Some of these results are doubtful; see the notes after them.", "structure": {"cell": {"a": 4.193, "c": 13.943}, "sites": [["La", "4a", 0, 0, 0], ["Ni", "4a", 0, 0, 0.4097], ["Si", "4a", 0, 0, 0.5793]], "relaxed_in": "r²SCAN", "starting_structure": "a calculated one from the Materials Project"}, "values": {"lines_allowed_by_symmetry": 10, "strongest_line_cm-1": null, "strongest_line_percent_of_area": null, "strongest_line_efficiency_1e-9_per_cm_per_sr": null, "total_efficiency_1e-9_per_cm_per_sr": null, "lines": [{"frequency_cm-1": 65, "symmetry": "E", "kinetic_energy_and_motion": "La 81%"}, {"frequency_cm-1": 113, "symmetry": "B1", "kinetic_energy_and_motion": "La 91%"}, {"frequency_cm-1": 124, "symmetry": "E", "kinetic_energy_and_motion": "Ni 64%, La 34%"}, {"frequency_cm-1": 135, "symmetry": "A1", "kinetic_energy_and_motion": "Ni 54%, La 37%"}, {"frequency_cm-1": 137, "symmetry": "E", "kinetic_energy_and_motion": "Ni 79%, La 17%"}, {"frequency_cm-1": 183, "symmetry": "B1", "kinetic_energy_and_motion": "Ni 92%"}, {"frequency_cm-1": 236, "symmetry": "E", "kinetic_energy_and_motion": "Si 93%"}, {"frequency_cm-1": 287, "symmetry": "B1", "kinetic_energy_and_motion": "Si 98%; stretches Ni–Si"}, {"frequency_cm-1": 292, "symmetry": "A1", "kinetic_energy_and_motion": "Si 79%, Ni 20%; stretches Ni–Si"}, {"frequency_cm-1": 302, "symmetry": "E", "kinetic_energy_and_motion": "Si 80%, Ni 17%; stretches Ni–Si"}], "optical_modes_by_where_symmetry_allows_them": {"Raman": "3B1", "Raman and infrared": "2A1 + 5E"}}, "ground_state": {"method": "r²SCAN", "program": "dft", "energy_above_hull_meV_per_atom": 26, "magnetic_order": "none"}, "notes_on_the_results": {"notes": ["In r²SCAN the crystal has no gap, so any laser would be in resonance.", "A separate calculation of its harmonic spectrum, by frozen waves, found no imaginary mode at its own wavevectors.", "The remaining notes are on the crystal's structure and ground state.", "The crystal lies 26 meV per atom above another structure of this formula, one from Alexandria in space group P2_13."]}, "run_times": {"this_property": ["r²SCAN DFPT Γ-point phonons with their ground state (6 atoms, 800 k-points): 3.5 min on 16 vCPUs (AMD EPYC)."]}}